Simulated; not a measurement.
{"formula": "La6GeSb2S3", "space_group": "C2/m", "property": "Mössbauer parameters", "of": {"nucleus": "121Sb"}, "method": {"name": "r²SCAN+rVV10", "program": "dft", "known_error": "In our tests its isomer shifts missed 16 measured ones by 0.5 mm/s on average, and its quadrupole couplings missed 83 measured ones of various elements, three of them Sb's, by 10% in the median."}, "notes": ["The parameters are for atoms at rest. Velocities are for the γ ray of 37.13 keV. The coupling is eQVzz, for the ground level's tabulated quadrupole moment Q of −543 mb (Stone, IAEA, INDC(NDS)-0833, 2021).", "The isomer shift is against InSb, from the density at the nucleus by a straight line that is fitted to the measured shifts of 16 sites. In our tests that line put InSb itself at +0.47 mm/s, and not at zero. How well it ranks similar crystals hasn't been tested.", "Spin–orbit coupling is left out, which can move the gradients at and beside Sb. In our tests it moved some heavy elements' by next to nothing, and Bi's in Bi₂Se₃ by over half."], "caution": "Some of these results are doubtful; see the notes after them.", "structure": {"cell": {"a": 18.925, "b": 4.383, "c": 8.688, "beta": 102.15}, "sites": [["La", "4i", 0.1649, 0, 0.0699], ["La", "4i", 0.1611, 0, 0.5944], ["La", "4i", 0.5036, 0, 0.7557], ["Ge", "2a", 0, 0, 0], ["Sb", "4i", 0.3325, 0, 0.6651], ["S", "2c", 0, 0, 0.5], ["S", "4i", 0.3326, 0, 0.166]], "relaxed_in": "r²SCAN+rVV10", "starting_structure": "a guess, made by putting other elements into a known structure and scaling its cell"}, "values": {"sites": {"Sb": {"isomer_shift_mm_per_s": 1.12, "quadrupole_coupling_mm_per_s": -0.9, "Vzz_1e21_V_per_m2": 2.04, "asymmetry": 0.67, "Vzz_axis": "at 51° to its shortest bond (to La)"}}}, "ground_state": {"method": "r²SCAN+rVV10", "program": "dft", "energy_above_hull_meV_per_atom": 52, "magnetic_order": "none"}, "notes_on_the_results": {"notes": ["At Sb, a coarser mesh of k-points changes the quadrupole coupling by 0.05 mm/s.", "By Löwdin's projections, Sb's valence shell holds 1.50 s and 3.85 p electrons, of which the p orbital along the axis of Vzz holds 1.29 electrons, and the two across it 1.28 each on average. These counts move charge from anions to cations, so they compare only between sites with like neighbours, and to about 0.03 electron. In our tests an imbalance of under 0.2 electron followed the gradient poorly. In a few test crystals an s electron was worth about −19 mm/s of shift, and a p electron +1."]}, "run_times": {"this_property": ["r²SCAN+rVV10 single point with electric field gradients, 2 runs (12 atoms): 20 s (288 k-points) and 33 s (648 k-points) on 16 vCPUs (AMD EPYC).", "r²SCAN+rVV10 single point (12 atoms, 288 k-points): 26 s on 16 vCPUs (AMD EPYC).", "Together these used 21 vCPU-minutes."]}}